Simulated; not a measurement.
{"subject": "Diffusion of Y along the coincidence interface of Cu(111) with N-terminated WC-type TaN(0001)", "series": ["Solutes and the host's own atoms diffusing along the coincidence interface of Cu(111) with N-terminated WC-type TaN(0001), in which the moving element changes", "Diffusion of Y along interfaces of Cu (fcc), in which the liner or cap changes"], "method": "Plane-wave PAW r²SCAN, at a cutoff of 510 eV, with no spin–orbit coupling, zero-point energy, tunnelling or entropy. The periodic cell has 147 sites and one defect, 8.8 Å from its images. Its size is fixed, as are the atoms at its second interface, 14.0 Å away through the Cu and 9.9 Å on the other side. The perfect crystal's cell has 108 sites, and meshes that are about as dense. A learned potential proposed the defect's forms and the hops between them, some of several atoms at once, from 4.5 Å into the Cu, where heights are negative, to 1.0 Å beyond the interface. The guest wasn't tried on the sites of the TaN or inside that, where it may lie lower. An optimiser of ours then relaxed on r²SCAN's forces the forms that might be lowest, and the forms and saddles of the lowest routes, aiming at 0.03 eV/Å, on 6 k-points and with a Gaussian smearing of 0.25 eV. Those runs had no spin. It passed by those of the host's hops that the potential, corrected by the case's DFT results, put about 0.3 eV or more under their route's top. Hops in which atoms pass from site to site in a ring round the cell were left out. Each relaxed hop was traced from end to end, in steps that move no atom by more than about 1 Å, so a short one may have no points but its ends and its top. No frequencies were calculated. Each energy is a single point on 35 k-points, with a search for lower electronic states, extrapolated from a smearing of 0.15 eV. There the program solves a few k-points and interpolates to the rest, and the search's trials take a coarser mesh. The other methods are such single points on r²SCAN's deciding structures, on 35 k-points, scaled to their own volume of Cu: PBEsol (480 eV, lengths × 0.9964) and RPBE (480 eV, lengths × 1.0269). Lengths, charges and moments are r²SCAN's. A route is a chain of hops that carries Y on without end, at least partly along the named direction, and its migration barrier is its highest point over that defect's lowest form. A guest and its vacancy or extra atom travel together, within about half the cell's width, so routes on which they part are left out. Each activation energy counts from the lowest state in its own cell, so where the interface binds the mover it can have a higher one than the crystal and still carry more. An activation energy adds the cost of forming that defect from the lowest state of Y in the same cell, with the host's atoms taken from or given to the perfect crystal.", "known_errors": "In random cases without a gap, a second search, twice as hard and on another potential, changed the easiest direction's value by 0.03 eV on average (2% of the mean value), and by over 0.1 eV in 4 of 32, and the other direction's by 0.02 eV on average (1% of the mean value), and by over 0.1 eV in 3 of 32. In tests, mostly of metals' grain boundaries, a new search in a cell of about twice the area changed the easiest direction's value by 0.15 eV on average (8% of the mean value), and by over 0.1 eV in 7 of 12, and the other direction's by 0.13 eV on average (6% of the mean value), and by over 0.1 eV in 3 of 11. One ordered boundary or interface at 0 K isn't a real one, which is more disordered and has many routes.", "lab_check": "This sort missed its lab check, of activation energies along wires' interfaces. Differences between liners or caps were off by 0.39 eV, or 128% of their measured size. Real liners and caps are often amorphous, and ours are crystals.", "clean_interface": {"method": "r²SCAN", "surface_cells_of_wire_and_partner": [4, 3], "angle_between_their_shortest_lattice_vectors_deg": 30.0, "wire_strain_percent": 0, "partner_principal_strains_percent": [-0.6, -0.6], "wire_thickness_A": 14.0, "partner_thickness_A": 9.9, "wire_atoms_in_a_full_layer": 12, "wire_atoms_added_at_the_interface": 0, "wires_outer_layers": [{"atoms": 12, "spacing_from_the_partners_first_layer_A": 1.65}], "pairs_across_the_interface": {"Cu-N": {"shortest_A": 1.88, "within_2.44_A": {"pairs_per_nm2": 31.6, "mean_A": 2.1}}, "Cu-Ta": {"shortest_A": 2.92, "within_3.62_A": {"pairs_per_nm2": 40.6, "mean_A": 3.34}}}, "work_of_parting_one_layer_within_the_wire_J_m2": 3.32, "found_by": "learned potentials' searches over translations and the number of the wire's atoms, with the lowest forms relaxed in r²SCAN. The orientation and termination were chosen, and the interface was kept sharp."}, "doubts": ["Some of these results are doubtful; see the notes after them."], "in_the_perfect_crystal": [{"defect": "Y on a site", "searched": {"PET-MAD": {"starts": 5, "forms": 1}, "r²SCAN": {"forms": 1}}, "forms": [{"form": "A", "Y": {"neighbours_A": {"Cu": [2.68, 2.68, 2.68, 2.68, 2.68, 2.68, 2.68, 2.68, 2.68, 2.68, 2.68, 2.68]}, "next_atom_beyond_those_A": 3.55, "Voronoi_volume_A3": 13.6, "from_the_nearest_Cu_site_A": 0.0, "Bader_charge_e": 1.51}, "over_the_lowest_form_eV": {"r²SCAN": 0.0}}], "lowest_form_over_the_lowest_state_of_Y_here_eV": {"r²SCAN": 0.0, "PBEsol": 0.0, "RPBE": 0.0}}, {"defect": "Y in place of Cu, with one Cu vacancy", "searched": {"PET-MAD": {"starts": 20, "forms": 6, "paths": 20}, "r²SCAN": {"forms": 2, "paths": 1, "further_tops_looked_at": 1}}, "forms": [{"form": "A", "Y": {"neighbours_A": {"Cu": [2.57, 2.57, 2.57, 2.57, 2.76, 2.76, 3.01, 3.01, 3.01, 3.01, 3.01, 3.02, 3.27]}, "next_atom_beyond_those_A": 3.62, "Voronoi_volume_A3": 16.2, "from_the_nearest_Cu_site_A": 0.83, "Bader_charge_e": 1.62}, "emptiest_Cu_site_before_it_was_emptied": {"neighbours_A": {"Cu": [2.53, 2.53, 2.53, 2.53, 2.53, 2.53, 2.53, 2.53, 2.53, 2.53, 2.53, 2.53]}, "next_atom_beyond_those_A": 3.58, "Voronoi_volume_A3": 11.4}, "nearest_atom_to_that_site_now_A": 1.69, "Y_to_that_A": 1.69, "over_the_lowest_form_eV": {"r²SCAN": 0.0}}, {"form": "B", "Y": {"neighbours_A": {"Cu": [2.67, 2.68, 2.68, 2.68, 2.68, 2.68, 2.68, 2.69, 2.69, 2.69, 2.7, 2.7]}, "next_atom_beyond_those_A": 3.53, "Voronoi_volume_A3": 13.7, "from_the_nearest_Cu_site_A": 0.03, "Bader_charge_e": 1.52}, "emptiest_Cu_site_before_it_was_emptied": {"neighbours_A": {"Cu": [2.53, 2.53, 2.53, 2.53, 2.53, 2.53, 2.53, 2.53, 2.53, 2.53, 2.53, 2.53]}, "next_atom_beyond_those_A": 3.58, "Voronoi_volume_A3": 11.4}, "nearest_atom_to_that_site_now_A": 2.37, "Y_to_that_A": 4.35, "over_the_lowest_form_eV": {"r²SCAN": 0.67}}], "lowest_form_over_the_lowest_state_of_Y_here_eV": {"r²SCAN": 0.42, "PBEsol": 0.55, "RPBE": 0.42}, "main_hops": [{"hop": 1, "between_forms": ["A", "B"], "atoms_that_move_A": [["Cu", 2.36], ["Y", 1.67]], "Y_at_the_top": {"neighbours_A": {"Cu": [2.61, 2.62, 2.62, 2.65, 2.69, 2.7, 2.78, 2.78, 2.79, 2.79, 2.85, 2.86]}, "next_atom_beyond_those_A": 3.29, "Voronoi_volume_A3": 14.4, "Bader_charge_e": 1.56}, "top_over_its_two_ends_eV": {"r²SCAN": [0.88, 0.21]}, "top_over_the_lowest_form_eV": {"r²SCAN": 0.88}}], "lowest_route_in_any_direction": {"hops_in_a_repeat": 7, "repeat_A": 2.53, "highest_hop": 1, "migration_barrier_eV": {"r²SCAN": 0.88, "PBEsol": 0.88, "RPBE": 0.72}}}, {"defect": "Y as an interstitial, or on a site beside an interstitial Cu atom", "not_calculated": "The learned potential put this defect's forms, and any routes that it found, over 1 eV above another's."}], "at_the_interface": [{"defect": "Y on a site", "searched": {"PET-MAD": {"starts": 20, "forms": 4}, "r²SCAN": {"forms": 1}}, "forms": [{"form": "A", "Y": {"height_A": -0.61, "neighbours_A": {"N": [2.19, 2.21, 2.33]}, "next_atom_beyond_those_A": 2.61, "Voronoi_volume_A3": 12.3, "from_the_nearest_Cu_site_A": 0.67, "Bader_charge_e": 1.72}, "over_the_lowest_form_eV": {"r²SCAN": 0.0}}], "lowest_form_over_the_lowest_state_of_Y_here_eV": {"r²SCAN": 0.34, "PBEsol": 0.2, "RPBE": 0.29}}, {"defect": "Y in place of Cu, with one Cu vacancy", "searched": {"PET-MAD": {"starts": 96, "forms": 50, "paths": 298}, "r²SCAN": {"forms": 8, "paths": 6, "further_tops_looked_at": 16}}, "forms": [{"form": "A", "Y": {"height_A": -0.63, "neighbours_A": {"N": [2.16, 2.26, 2.31]}, "next_atom_beyond_those_A": 2.56, "Voronoi_volume_A3": 13.9, "from_the_nearest_Cu_site_A": 0.73, "Bader_charge_e": 1.79}, "emptiest_Cu_site_before_it_was_emptied": {"height_A": -0.77, "neighbours_A": {"N": [2.13, 2.14]}, "next_atom_beyond_those_A": 2.48, "Voronoi_volume_A3": 10.9}, "nearest_atom_to_that_site_now_A": 2.13, "Y_to_that_A": 2.13, "over_the_lowest_form_eV": {"r²SCAN": 0.0}}, {"form": "B", "Y": {"height_A": -0.63, "neighbours_A": {"N": [2.15, 2.25, 2.33], "Cu": [2.55, 2.68]}, "next_atom_beyond_those_A": 2.77, "Voronoi_volume_A3": 13.8, "from_the_nearest_Cu_site_A": 0.7, "Bader_charge_e": 1.78}, "emptiest_Cu_site_before_it_was_emptied": {"height_A": -0.77, "neighbours_A": {"N": [2.13, 2.14]}, "next_atom_beyond_those_A": 2.48, "Voronoi_volume_A3": 10.9}, "nearest_atom_to_that_site_now_A": 2.14, "Y_to_that_A": 2.14, "over_the_lowest_form_eV": {"r²SCAN": 0.07}}, {"form": "C", "Y": {"height_A": -0.61, "neighbours_A": {"N": [2.2, 2.21, 2.3]}, "next_atom_beyond_those_A": 2.59, "Voronoi_volume_A3": 12.8, "from_the_nearest_Cu_site_A": 0.73, "Bader_charge_e": 1.76}, "emptiest_Cu_site_before_it_was_emptied": {"height_A": -0.77, "neighbours_A": {"N": [2.13, 2.14]}, "next_atom_beyond_those_A": 2.48, "Voronoi_volume_A3": 10.9}, "nearest_atom_to_that_site_now_A": 1.86, "Y_to_that_A": 4.73, "host_atoms_well_off_their_sites": 2, "over_the_lowest_form_eV": {"r²SCAN": 0.18}}, {"form": "D", "Y": {"height_A": -0.77, "neighbours_A": {"N": [2.24, 2.3, 2.34]}, "next_atom_beyond_those_A": 2.6, "Voronoi_volume_A3": 14.3, "from_the_nearest_Cu_site_A": 0.91, "Bader_charge_e": 1.83}, "emptiest_Cu_site_before_it_was_emptied": {"height_A": -0.98, "neighbours_A": {"N": [1.88], "Cu": [2.42, 2.42, 2.42, 2.48, 2.48, 2.48, 2.59, 2.59, 2.59]}, "next_atom_beyond_those_A": 3.41, "Voronoi_volume_A3": 10.5}, "nearest_atom_to_that_site_now_A": 1.58, "Y_to_that_A": 1.58, "over_the_lowest_form_eV": {"r²SCAN": 0.52}}], "lowest_form_over_the_lowest_state_of_Y_here_eV": {"r²SCAN": 0.0, "PBEsol": 0.0, "RPBE": 0.0}, "main_hops": [{"hop": 1, "between_forms": ["B", "D"], "atoms_that_move_A": [["Cu", 1.96], ["Cu", 1.93], ["Cu", 1.86], ["Y", 1.72]], "Y_at_the_top": {"height_A": -0.75, "neighbours_A": {"N": [2.16, 2.3, 2.52], "Cu": [2.68, 2.71, 2.72]}, "next_atom_beyond_those_A": 2.82, "Voronoi_volume_A3": 14.6, "Bader_charge_e": 1.83}, "top_over_its_two_ends_eV": {"r²SCAN": [0.84, 0.39]}, "top_over_the_lowest_form_eV": {"r²SCAN": 0.91}}, {"hop": 2, "between_forms": ["A", "D"], "atoms_that_move_A": [["Cu", 1.93], ["Cu", 1.86], ["Cu", 1.85], ["Y", 1.62]], "Y_at_the_top": {"height_A": -0.79, "neighbours_A": {"N": [2.28, 2.31, 2.34]}, "next_atom_beyond_those_A": 2.6, "Voronoi_volume_A3": 15.2, "Bader_charge_e": 1.87}, "top_over_its_two_ends_eV": {"r²SCAN": [0.94, 0.42]}, "top_over_the_lowest_form_eV": {"r²SCAN": 0.94}}, {"hop": 3, "between_forms": ["C", "D"], "atoms_that_move_A": [["Cu", 2.69], ["Y", 1.63], ["Cu", 0.86], ["Cu", 0.81]], "Y_at_the_top": {"height_A": -0.76, "neighbours_A": {"N": [2.19, 2.2]}, "next_atom_beyond_those_A": 2.66, "Voronoi_volume_A3": 14.4, "Bader_charge_e": 1.81}, "top_over_its_two_ends_eV": {"r²SCAN": [0.79, 0.45]}, "top_over_the_lowest_form_eV": {"r²SCAN": 0.97}}], "lowest_route_along_[-101]": {"highest_hop": 3, "migration_barrier_eV": {"r²SCAN": 0.97, "PBEsol": 0.95, "RPBE": 1.15}}, "lowest_route_along_[1-21]": {"highest_hop": 3, "migration_barrier_eV": {"r²SCAN": 0.97, "PBEsol": 0.95, "RPBE": 1.15}}}, {"defect": "Y as an interstitial, or on a site beside an interstitial Cu atom", "not_calculated": "The learned potential put this defect's forms, and any routes that it found, over 1 eV above another's."}], "result": {"in the perfect crystal": {"carried_in_r²SCAN_by": "Y in place of Cu, with one Cu vacancy", "activation_energy_eV": {"r²SCAN": 1.3, "PBEsol": 1.43, "RPBE": 1.14}}, "along [-101]": {"carried_in_r²SCAN_by": "Y in place of Cu, with one Cu vacancy", "activation_energy_eV": {"r²SCAN": 0.97, "PBEsol": 0.95, "RPBE": 1.15}}, "along [1-21]": {"carried_in_r²SCAN_by": "Y in place of Cu, with one Cu vacancy", "activation_energy_eV": {"r²SCAN": 0.97, "PBEsol": 0.95, "RPBE": 1.15}}, "segregation_energy_eV_negative_if_bound": {"r²SCAN": -2.96, "PBEsol": -2.75, "RPBE": -2.99}, "easiest_top_over_the_lowest_state_in_the_perfect_crystal_eV": {"r²SCAN": -1.99, "PBEsol": -1.8, "RPBE": -1.84}, "easiest_direction_less_the_perfect_crystal_eV": {"r²SCAN": -0.33, "PBEsol": -0.48, "RPBE": 0.02}, "agreement": "In r²SCAN and PBEsol the activation energy is lower along the interface. In RPBE the difference is within 0.05 eV of zero. They span 0.50 eV, or 104% of the largest.", "with_the_segregation_energy_counted": {"about": "That difference plus the segregation energy is the change in the activation energy of the flux of Y, while it's dilute and in equilibrium with the perfect crystal. A strongly bound one soon fills its sites, and then gains less.", "easiest_direction_less_the_perfect_crystal_eV": {"r²SCAN": -3.29, "PBEsol": -3.23, "RPBE": -2.97}, "agreement": "The methods agree on the sign. In r²SCAN, PBEsol and RPBE that flux has a lower activation energy along the interface. They span 0.32 eV, or 10% of the largest."}, "log10_rates": {"about": "The common logarithm of (kT/h) exp(−E/kT), per second, with that activation energy as E. The prefactor is assumed, and entropies and correlation are left out, so it may be off by a few powers of ten.", "at_100_C": {"easiest direction": {"r²SCAN": -0.2, "PBEsol": 0.1, "RPBE": -2.6, "spread": 2.7}, "perfect crystal": {"r²SCAN": -4.7, "PBEsol": -6.4, "RPBE": -2.5, "spread": 3.9}}, "at_400_C": {"easiest direction": {"r²SCAN": 5.9, "PBEsol": 6.0, "RPBE": 4.5, "spread": 1.5}, "perfect crystal": {"r²SCAN": 3.4, "PBEsol": 2.4, "RPBE": 4.6, "spread": 2.2}}}}, "structures": {"of": "Y in place of Cu, with one Cu vacancy, at the interface, relaxed in r²SCAN", "cell_A": [[7.5849, 4.3791, 0.0], [-7.5849, 4.3791, 0.0], [0.0, 0.0, 23.9352]], "interface_at_z_A": 11.97, "symbols": "Ta Ta Ta N N N Ta Ta Ta N N N Ta Ta Ta N N N Cu Cu Cu Cu Cu Cu Cu Cu Cu Cu Cu Cu N N N Ta Ta Ta N N N Ta Ta Ta N N N N N N Ta Ta Ta N N N Ta Ta Ta N N N N N N Ta Ta Ta N N N Ta Ta Ta N N N Cu Cu Cu Cu Cu Cu Cu Cu Cu Cu Cu Cu Cu Cu Cu Cu Cu Cu Cu Cu Cu Cu Cu Cu Cu Cu Cu Cu Cu Cu Cu Cu Cu Cu Cu Cu Cu Cu Cu Cu Cu Cu Cu Cu Cu Cu Cu Cu Cu Cu Cu Cu Cu Cu Cu Cu Cu Cu Cu Cu Cu Cu Cu Cu Cu Cu Cu Cu Cu Cu Y", "lowest_form_A": [[-1.68, 2.92, 19.83], [3.37, 0.01, 19.83], [0.84, 1.46, 19.83], [1.68, 2.92, 20.98], [1.68, 0.0, 21.09], [-0.84, 1.46, 21.1], [-4.21, 7.3, 19.83], [0.84, 4.39, 19.83], [-1.69, 5.84, 19.83], [-0.84, 7.3, 20.98], [-0.84, 4.38, 21.09], [-3.37, 5.84, 21.1], [0.85, 7.3, 19.83], [5.9, 4.39, 19.83], [3.37, 5.84, 19.83], [4.21, 7.3, 20.98], [4.21, 4.38, 21.09], [1.68, 5.84, 21.1], [1.68, 2.92, 22.86], [2.97, 0.68, 22.65], [0.45, 0.78, 22.65], [-0.9, 2.92, 22.65], [-0.84, 7.3, 22.86], [0.45, 5.06, 22.65], [-2.08, 5.16, 22.65], [-3.43, 7.3, 22.65], [4.21, 7.3, 22.86], [5.5, 5.06, 22.65], [2.98, 5.16, 22.65], [1.63, 7.3, 22.65], [1.7, 2.85, 12.77], [1.69, -0.08, 12.83], [-0.84, 1.45, 12.79], [-1.68, 2.9, 14.0], [3.37, -0.04, 14.08], [0.83, 1.43, 14.02], [1.69, 2.9, 15.5], [1.68, -0.02, 15.53], [-0.85, 1.44, 15.51], [3.37, 2.91, 16.92], [3.37, -0.01, 16.94], [0.84, 1.45, 16.93], [1.68, 2.91, 18.34], [1.68, -0.01, 18.35], [-0.84, 1.45, 18.34], [-0.84, 7.26, 12.86], [-0.84, 4.37, 12.78], [-3.35, 5.78, 12.79], [-4.21, 7.27, 14.02], [0.85, 4.34, 14.01], [-1.69, 5.81, 14.04], [-0.85, 7.28, 15.52], [-0.84, 4.36, 15.51], [-3.37, 5.82, 15.52], [0.84, 7.28, 16.94], [0.84, 4.36, 16.92], [-1.69, 5.83, 16.93], [-0.85, 7.29, 18.34], [-0.84, 4.37, 18.34], [-3.37, 5.83, 18.35], [4.19, 7.28, 12.86], [4.18, 4.37, 12.78], [1.69, 5.82, 12.78], [0.84, 7.26, 14.06], [5.9, 4.36, 13.98], [3.37, 5.81, 14.03], [4.22, 7.27, 15.52], [4.22, 4.36, 15.5], [1.68, 5.81, 15.52], [5.9, 7.28, 16.92], [5.9, 4.37, 16.92], [3.37, 5.82, 16.93], [4.21, 7.29, 18.34], [4.21, 4.37, 18.34], [1.68, 5.83, 18.35], [2.96, 2.23, 0.83], [4.22, 0.08, 0.82], [1.69, 0.06, 0.76], [0.4, 2.26, 0.83], [-0.84, 1.58, 2.88], [-2.11, 3.77, 2.86], [0.42, 3.78, 2.85], [1.68, 1.57, 2.85], [0.44, 0.9, 4.91], [-0.86, 3.11, 4.9], [1.69, 3.1, 4.89], [2.95, 0.9, 4.91], [1.7, 0.22, 6.96], [0.39, 2.45, 6.89], [2.99, 2.44, 6.9], [4.21, 0.23, 6.98], [0.36, 3.96, 8.97], [1.66, 1.82, 8.82], [-0.79, 1.78, 9.06], [-2.13, 3.96, 9.04], [1.59, 3.58, 10.93], [-0.88, 3.29, 11.11], [0.43, 6.6, 0.84], [1.7, 4.46, 0.82], [-0.85, 4.44, 0.76], [-2.13, 6.64, 0.83], [-3.37, 5.96, 2.88], [-4.62, 8.15, 2.85], [-2.1, 8.15, 2.86], [-0.85, 5.95, 2.87], [-2.11, 5.29, 4.92], [-3.35, 7.48, 4.9], [-0.82, 7.47, 4.92], [0.42, 5.28, 4.93], [-0.86, 4.63, 6.96], [-2.08, 6.81, 6.96], [0.44, 6.78, 7.03], [1.69, 4.61, 6.98], [-2.04, 8.33, 9.0], [-0.83, 6.12, 9.08], [-3.36, 6.16, 9.01], [-4.61, 8.32, 9.0], [-0.83, 7.62, 11.01], [0.27, 5.46, 11.29], [-2.22, 5.51, 11.14], [-3.3, 7.85, 11.02], [5.48, 6.61, 0.83], [6.76, 4.45, 0.82], [4.22, 4.44, 0.76], [2.93, 6.63, 0.84], [1.69, 5.95, 2.89], [0.44, 8.14, 2.86], [2.95, 8.15, 2.87], [4.22, 5.95, 2.87], [2.96, 5.27, 4.93], [1.7, 7.46, 4.95], [4.21, 7.46, 4.93], [5.5, 5.28, 4.93], [4.24, 4.61, 6.97], [2.96, 6.76, 7.02], [5.48, 6.8, 7.0], [6.78, 4.62, 6.98], [2.94, 8.27, 9.02], [4.27, 6.07, 9.1], [1.7, 6.08, 9.16], [0.48, 8.35, 9.08], [4.23, 7.58, 11.0], [5.79, 5.45, 11.14], [3.04, 5.5, 11.25], [1.6, 7.46, 11.18], [2.52, 1.24, 11.34]], "top_of_the_easiest_route_A": [[-1.68, 2.92, 19.83], [3.37, 0.01, 19.83], [0.84, 1.46, 19.83], [1.68, 2.92, 20.98], [1.68, 0.0, 21.09], [-0.84, 1.46, 21.1], [-4.21, 7.3, 19.83], [0.84, 4.39, 19.83], [-1.69, 5.84, 19.83], [-0.84, 7.3, 20.98], [-0.84, 4.38, 21.09], [-3.37, 5.84, 21.1], [0.85, 7.3, 19.83], [5.9, 4.39, 19.83], [3.37, 5.84, 19.83], [4.21, 7.3, 20.98], [4.21, 4.38, 21.09], [1.68, 5.84, 21.1], [1.68, 2.92, 22.86], [2.97, 0.68, 22.65], [0.45, 0.78, 22.65], [-0.9, 2.92, 22.65], [-0.84, 7.3, 22.86], [0.45, 5.06, 22.65], [-2.08, 5.16, 22.65], [-3.43, 7.3, 22.65], [4.21, 7.3, 22.86], [5.5, 5.06, 22.65], [2.98, 5.16, 22.65], [1.63, 7.3, 22.65], [1.73, 2.85, 12.8], [1.72, -0.1, 12.82], [-0.81, 1.41, 12.79], [-1.67, 2.89, 14.0], [3.4, -0.06, 14.08], [0.87, 1.41, 14.01], [1.7, 2.89, 15.5], [1.7, -0.03, 15.53], [-0.83, 1.44, 15.5], [3.38, 2.9, 16.92], [3.38, -0.02, 16.94], [0.85, 1.44, 16.92], [1.69, 2.91, 18.34], [1.69, -0.01, 18.35], [-0.84, 1.45, 18.34], [-0.83, 7.26, 12.83], [-0.83, 4.37, 12.78], [-3.3, 5.76, 12.83], [-4.19, 7.25, 14.01], [0.87, 4.34, 14.0], [-1.65, 5.8, 14.06], [-0.83, 7.28, 15.53], [-0.82, 4.35, 15.51], [-3.35, 5.82, 15.53], [0.85, 7.28, 16.94], [0.86, 4.36, 16.92], [-1.67, 5.82, 16.94], [-0.84, 7.29, 18.34], [-0.83, 4.37, 18.35], [-3.37, 5.83, 18.35], [4.21, 7.28, 12.78], [4.24, 4.33, 12.8], [1.69, 5.82, 12.78], [0.86, 7.26, 14.06], [5.92, 4.35, 14.02], [3.39, 5.81, 14.0], [4.24, 7.26, 15.52], [4.23, 4.35, 15.51], [1.7, 5.81, 15.51], [5.91, 7.28, 16.92], [5.91, 4.36, 16.93], [3.38, 5.82, 16.92], [4.22, 7.28, 18.34], [4.22, 4.37, 18.34], [1.69, 5.82, 18.35], [2.93, 2.25, 0.84], [4.2, 0.1, 0.82], [1.65, 0.08, 0.76], [0.36, 2.28, 0.83], [-0.91, 1.62, 2.89], [-2.16, 3.81, 2.86], [0.35, 3.82, 2.86], [1.62, 1.62, 2.86], [0.32, 0.98, 4.9], [-0.95, 3.17, 4.93], [1.59, 3.15, 4.91], [2.86, 0.97, 4.9], [1.54, 0.33, 6.9], [0.28, 2.51, 6.96], [2.84, 2.51, 6.96], [4.1, 0.34, 6.95], [0.25, 4.01, 9.05], [1.54, 1.82, 8.96], [-1.04, 1.89, 9.08], [-2.32, 4.11, 9.07], [1.59, 3.19, 10.96], [0.13, 1.25, 11.08], [-1.16, 3.45, 11.07], [0.4, 6.63, 0.84], [1.67, 4.47, 0.82], [-0.88, 4.46, 0.77], [-2.16, 6.66, 0.83], [-3.43, 6.0, 2.88], [-4.69, 8.18, 2.86], [-2.17, 8.2, 2.86], [-0.91, 6.0, 2.88], [-2.19, 5.35, 4.93], [-3.45, 7.53, 4.92], [-0.92, 7.55, 4.92], [0.33, 5.35, 4.93], [-0.96, 4.71, 7.0], [-2.18, 6.9, 6.98], [0.32, 6.89, 7.02], [1.55, 4.68, 6.99], [-2.25, 8.48, 9.01], [-0.94, 6.25, 9.13], [-3.45, 6.31, 9.01], [-4.79, 8.44, 9.02], [-1.16, 7.97, 11.06], [0.4, 5.25, 11.23], [-1.98, 5.77, 11.26], [-3.56, 7.9, 11.04], [5.45, 6.63, 0.84], [6.72, 4.48, 0.82], [4.18, 4.46, 0.76], [2.89, 6.65, 0.83], [1.62, 5.99, 2.89], [0.37, 8.19, 2.85], [2.88, 8.19, 2.85], [4.15, 5.99, 2.87], [2.86, 5.32, 4.91], [1.6, 7.53, 4.92], [4.12, 7.54, 4.92], [5.39, 5.35, 4.94], [4.1, 4.68, 6.97], [2.83, 6.81, 6.93], [5.34, 6.9, 7.01], [6.63, 4.71, 6.99], [2.77, 8.31, 8.8], [4.07, 6.25, 9.11], [1.53, 6.21, 9.09], [0.3, 8.45, 9.07], [5.18, 5.81, 11.38], [2.8, 5.72, 11.13], [1.12, 7.51, 11.23], [3.02, 0.66, 11.21]]}, "notes_on_the_results": {"doubts": ["For Y on a site, at the interface: in its lowest form the two sides have sheared by 0.4 Å, which one defect couldn't do to a wide interface, so its energy depends on the cell's coverage.", "For Y in place of Cu, with one Cu vacancy, at the interface: at its highest point in either direction the two sides have sheared by 0.4 Å, which one defect couldn't do to a wide interface, so that barrier may depend on the cell's width."]}, "run_times": ["search for forms and paths on the learned potential PET-MAD, 18 runs (107 to 147 atoms): 2 to 2,842 s each on 8 vCPUs (AMD EPYC, Intel Xeon).", "search for forms and paths on the learned potential PET-MAD, 2 runs (146 to 148 atoms): 1,843 to 3,857 s each on 16 vCPUs (AMD EPYC).", "force constants on the learned potential PET-MAD, from which DFT's optimiser starts, 7 runs (146 to 147 atoms): 45 to 285 s each on 8 vCPUs (AMD EPYC, Intel Xeon).", "r²SCAN relaxations of forms, paths and saddles in the DFT code, 12 runs (146 to 147 atoms): 19 to 257 s each on one H100.", "r²SCAN single point, with a search for lower electronic states, in the DFT code, 13 runs (107 to 147 atoms): 37 to 85 s each on one H100.", "PBEsol stresses of the perfect crystal, for its lattice, in the DFT code (1 atoms): 4 s on 16 vCPUs (AMD EPYC).", "PBEsol single point, with a search for lower electronic states, in the DFT code, 8 runs (107 to 147 atoms): 23 to 46 s each on one H100.", "RPBE stresses of the perfect crystal, for its lattice, in the DFT code (1 atoms): 5 s on 16 vCPUs (AMD EPYC).", "RPBE single point, with a search for lower electronic states, in the DFT code, 8 runs (107 to 147 atoms): 24 to 44 s each on one H100.", "r²SCAN single point, with a search for lower electronic states, in the DFT code (147 atoms): 881 s on 16 vCPUs (AMD EPYC).", "PBEsol single point, with a search for lower electronic states, in the DFT code (147 atoms): 477 s on 16 vCPUs (AMD EPYC).", "RPBE single point, with a search for lower electronic states, in the DFT code (147 atoms): 590 s on 16 vCPUs (AMD EPYC).", "r²SCAN relaxations of forms, paths and saddles in the DFT code, 4 runs (107 to 108 atoms): 246 to 828 s each on 8 vCPUs (AMD EPYC 9755)."]}